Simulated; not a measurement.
{"formula": "NaAsP2O8", "space_group": "C2/m", "property": "effective masses", "method": {"name": "r²SCAN without spin–orbit coupling or phonons, as the bare bands' conductivity masses, averaged over each edge's carriers at 300 K", "program": "The DFT code and BoltzTraP2 26.3.1", "known_error": "In our tests against HSE06 with spin–orbit coupling, r²SCAN's mean masses were 8% off for the electrons of 12 semiconductors and 13% off for the holes of nine, which were mostly too light."}, "notes": ["A carrier's mass is the harmonic mean over directions.", "The distance to the next band is the least at one k-point, among the states within 0.1 eV of the edge.", "Values are capped at 50 mₑ. A heavier mass is only rough, and the interpolation's noise can make it far too light.", "Coordinates of k are in the reciprocal axes of the conventional cell.", "The remaining notes are on the crystal's structure and ground state.", "The gap in r²SCAN is typically 20 to 30% too narrow, by our tests."], "values": {"electron_mass_mₑ": 1.4, "electron_masses_by_direction_mₑ": {"along b": 0.6, "along a": 1.9, "normal to the ab plane": "over 50"}, "electron_density_of_states_mass_mₑ": 3.2, "effective_density_of_conduction_states_at_300_K_per_cm3": 1.5e+20, "conduction_bottom_at": "zone-boundary point k = (1, 0, 0)", "distance_to_the_next_conduction_band_eV": 3.96, "hole_mass_mₑ": 1.9, "hole_masses_by_direction_mₑ": {"at 17° from [10−1]": 1.3, "along b": 1.5, "at 13° from [101]": 12}, "hole_density_of_states_mass_mₑ": 2.6, "effective_density_of_valence_states_at_300_K_per_cm3": 1.1e+20, "valence_top_at": "zone-boundary point k = (1, 0, 0)", "distance_to_the_next_valence_band_eV": 0.49}, "structure": {"cell": {"a": 7.706, "b": 5.03, "c": 7.234, "beta": 91.84}, "sites": [["Na", "2a", 0, 0, 0], ["As", "2c", 0, 0, 0.5], ["P", "4i", 0.3595, 0, 0.7097], ["O", "4i", 0.2309, 0, 0.5393], ["O", "4i", 0.2898, 0, 0.8961], ["O", "8j", 0.021, 0.2497, 0.3181]], "relaxed_in": "r²SCAN", "starting_structure": "a calculated one from the Alexandria database"}, "ground_state": {"method": "r²SCAN", "program": "dft", "energy_above_hull_meV_per_atom": 17, "magnetic_order": "none"}, "notes_on_the_results": {"notes": ["Electrons, whose edge lies at the zone-boundary point k = (1, 0, 0): 0.60 mₑ along b, 1.94 along a and 1300 normal to the ab plane, with a harmonic mean of 1.37. Their density-of-states mass, with all bands and valleys, is 3.23 mₑ. At the edge's own wavevector, the next band lies 4.14 eV higher. Among the states within 0.1 eV of the edge, that vertical distance falls to about 3.96 eV."]}, "run_times": {"this_property": ["r²SCAN single point with band energies (12 atoms, 60 k-points, bands at 105 k-points): 14 s on 4 vCPUs (Intel Xeon).", "r²SCAN single point with band energies, 4 runs (12 atoms, 60 k-points): from 8 s (bands at 253 k-points) to 18 s (bands at 320 k-points) on 16 vCPUs (Intel Xeon), summing to 44 s.", "BoltzTraP2, band interpolation and Boltzmann transport (12 atoms, 3 bands, 612 irreducible k-points): 6 s on 4 vCPUs (AMD EPYC).", "Together these used 13 vCPU-minutes."]}}